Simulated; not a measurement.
{"formula": "BaAu2GaGe", "space_group": "P4/nmm", "property": "optical response and colour of a metal", "method": {"name": "r²SCAN", "program": "dft", "known_error": "In our tests on 21 metals, its reflectance near 633 nm missed the measured one by 4 percentage points in the median, but by 19 to 28 in copper, TiN and AuAl₂, and in an earlier test by 38 in VN."}, "notes": ["The spectrum is that of independent particles, without local fields or spin–orbit coupling. The free electrons' damping isn't calculated, but taken as 0.1 eV. The transitions between bands are smeared by 0.1 eV, and their lifetimes, which would smooth peaks and dips, are left out.", "A reflectance is a flat surface's at normal incidence, and the colour is that of its mirror reflection in daylight. They and ε are means over polarisations. The film is free-standing and has that mean ε, and the sunlight is AM1.5G. The sphere is far smaller than the wavelength, and a value for a range is a mean over photon energy.", "r²SCAN puts the filled d bands of Au too high, so any transitions from them begin too low, in a true metal by some tenths of an eV.", "The lowest plasmon is taken as the first energy at which ε₁ rises through zero with an ε₂ under 2, or under 5 if that zero is sharp. The strongest peak of energy loss can lie far higher. Over 8 eV ε₁ often grazes zero, so the plasmon can be many eV wide, and another zero could have counted. Its energy hasn't been tested against measurement."], "values": {"unscreened_plasma_energy_of_free_electrons_eV": 4.67, "least_unscreened_plasma_energy_over_polarisations_eV": 4.09, "polarisation_of_plasmon_and_onset": "across c", "lowest_plasmon_eV": 11.68, "interband_onset_eV": null, "reflectance_percent": {"450 nm": 48, "550 nm": 57, "633 nm": 58, "650 nm": 58}, "permittivity_at_633_nm": {"ε1": -4.4, "ε2": 19}, "interband_ε2": {"0.5 eV": 49, "0.75 eV": 29, "1 eV": 25, "1.25 eV": 20, "1.5 eV": 18, "2 eV": 18, "3 eV": 9.0, "5 eV": 5.9}, "plasmonic_quality_−ε1/ε2_at_633_nm": 0.23, "colour_CIELAB": {"L*": 80, "a*": -3, "b*": 7, "C*": 8}, "sunlight_absorbed_by_an_opaque_piece_percent": 40, "daylight_through_a_10_nm_film_percent": 28, "width_of_hyperbolic_range_eV": 0.0, "absorption_of_a_small_sphere_in_water_um2_per_um3": {"400 to 700 nm": 22, "700 to 1350 nm": 6.5}, "mean_interband_ε2_from_800_to_2500_nm": 26}, "structure": {"origin_choice": 2, "cell": {"a": 4.611, "c": 10.672}, "sites": [["Ba", "2c", 0.25, 0.25, 0.2471], ["Au", "2a", 0.75, 0.25, 0], ["Au", "2c", 0.25, 0.25, 0.6223], ["Ga", "2b", 0.75, 0.25, 0.5], ["Ge", "2c", 0.25, 0.25, 0.8719]], "relaxed_in": "r²SCAN", "starting_structure": "a calculated one from the Open Quantum Materials Database"}, "ground_state": {"method": "r²SCAN", "program": "dft", "energy_above_hull_meV_per_atom": 8, "magnetic_order": "none"}, "notes_on_the_results": {"notes": ["The free electrons' plasma energy is 4.67 eV (4.9 across c and 4.1 along c). The plasmon is given for light polarised across c, where the crystal conducts best. That polarisation's ε₁ first rises through zero at 1.40 eV, but with an ε₂ of 18 that is too damped to count as a plasmon. The lowest zero that is sharp, or has little loss, is the plasmon at 11.68 eV.", "For light polarised across c, the ε₂ of the transitions between bands is already over 1 at 0.3 eV, the lowest energy that is looked at, so no onset is given. A clear window, in which it stays under 1 just above the plasmon, is looked for only where the plasmon lies under 5 eV.", "The absorption of a small sphere of it in water has no strong, clear peak between 0.5 and 5 eV, but rises to 61 μm² per μm³ by 5 eV. The sphere's plasmon needs ε₁ near −3.5 and a small ε₂.", "From 2.87 eV to 4.84 eV, ε₁ is negative for one polarisation and positive for another, and that is the widest of several such stretches. But to count as hyperbolic it has to be larger in size than ε₂ in both, and no such range is 0.05 eV wide. Within that stretch it comes nearest at 4.25 eV, where ε is −0.98 + 5.3i across c and 1.3 + 7.0i along c."]}, "run_times": {"this_property": ["r²SCAN single point with independent-particle optics (10 atoms, 256 k-points, 128-point k-mesh for the optics, 152 bands, k·p interpolation between the k-points): 1.9 min on 4 vCPUs (AMD EPYC)."]}}